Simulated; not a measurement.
{"material": "amorphous SiO₂/largely crystalline HfO₂ with an oxide layer of 75% Nb and 25% Ba", "family": "dipole layers between amorphous silica and largely crystalline hafnia", "design": {"dopant": "Nb", "codopant": "Ba", "share": 25}, "added_cations_1e14_per_cm2": {"Ba": 1.81, "Nb": 5.44}, "method": "Learned potentials made this structure. NEP89 quenched the two films, and PET-MAD relaxed them, and then, with every mass set to 25 u, melted the middle of the stack at 5000 K, held it at 3200 K for 4.5 ps, cooled it to 1400 K in 9 ps and then to 100 K, and relaxed it. r²SCAN at 500 eV (PAW, Γ point, dipole correction) then relaxed it for up to 12 steps, towards 0.12 eV/Å. Atoms tagged 0 stayed where the potentials put them, and those tagged 2 moved as one body. The undoped stacks' and crystalline oxides' values were calculated beforehand in the DFT code, with the same PAW files. A threshold shift is the vacuum step of a blank, which is the same stack with a layer of HfO₂, less this stack's.", "check_against_measurements": "This method missed its check: for six elements, differences between mean shifts were 0.32 V off, where 0.25 was allowed and predicting no change gives 0.44. That supports a large change's direction, and not its size. The other quantities are unchecked. No measured shift was compared for Ba. No measured shift was compared for Nb.", "limits": "There is no silicon channel, gate metal or fixed charge, and the layer was put at the interface by hand. The potentials have no explicit long-range electrostatics. PET-MAD's energies favour large dipoles more than r²SCAN's do, so it probably exaggerates differences between layers. The slab's free faces can set its gap. The melt's height is fixed by an assumed volume for each oxide, which the added thickness mostly repeats.", "note": "This is one small glass. Its step scatters from glass to glass by 0.6 to 1.2 V, depending on the layer, so only the mean of many is a prediction. A state's shares are as the DFT code divides it among the atoms, and another division would give other shares.", "zero_of_the_shifts": "The blank only adds HfO₂ to HfO₂, which should shift nothing, yet its vacuum step lies 0.26 ± 0.05 V from that of the stack with no layer, for an unknown cause. So the zero of these shifts is unsure by about that much, and those from the blank were mostly more negative than the measured ones.", "threshold_shift_of_all_cells_V": {"mean": -0.672, "standard_error": 0.066, "cells": 127, "mean_from_the_stack_with_no_layer": -0.406}, "r2SCAN": {"vacuum_step_hafnia_less_silica_eV": -1.194, "slab_gap_eV": 3.59, "highest_filled_state_shares": {"Si": 0.0, "O": 0.95, "Hf": 0.05, "Ba": 0.0, "Nb": 0.0}, "lowest_empty_state_shares": {"Si": 0.01, "O": 0.32, "Hf": 0.02, "Ba": 0.01, "Nb": 0.64}, "threshold_shift_V": -0.647, "largest_force_left_eV_per_angstrom": 0.095, "dopants": {"Ba": {"effective_coordination_number": 6.61, "oxygen_bond_angstrom": 2.762, "share_of_its_oxygens_on_Si": 0.0, "share_of_its_oxygens_on_Hf": 0.5}, "Nb": {"effective_coordination_number": 4.64, "oxygen_bond_angstrom": 1.917, "share_of_its_oxygens_on_Si": 0.26, "share_of_its_oxygens_on_Hf": 0.39}}, "Si_O_Si_bridges": 45, "oxygens_on_one_Si": 6, "O_O_bonds": 0}, "structure_from_the_learned_potentials": {"cell_angstrom": [10.5, 10.5, 30.0], "elements": "Si O O O O Si Si O O O Si O Si O O Si Si O Si Si O O O O O O O Si O O Si O O O O O O O Si O Si Si O O Si O Si O O O O Si O O O O Si O O O Si O O Si O O Si O O Si Si Si O O O O Hf O O Hf Hf O O O O O Hf O O O O O Hf O O O Hf O O O O O O Hf O O Hf Hf Hf O O O O O Hf O O Hf Hf Hf O O Hf O O Hf O O O O Hf Hf O O Hf O Hf O Hf Hf O Hf Hf O O O O O Ba Nb Ba Nb O O O O Nb Nb O O O O Nb Nb O O O O O", "tags": "1111101001001000110101010100110100111100100110101001001000011110010110111121112112111211121211222122111121221212211111122222212121221122221222221111111111111111111111111", "positions_angstrom": [[8.999, 4.78, 11.813], [6.664, 7.846, 12.238], [2.043, 8.363, 11.328], [7.903, 10.05, 11.906], [8.1, 5.247, 13.068], [1.683, 9.349, 6.027], [9.144, 6.934, 9.661], [3.358, 4.165, 8.623], [4.925, 0.256, 5.785], [8.426, 8.276, 10.147], [9.61, 0.079, 6.212], [5.833, 0.377, 8.252], [3.133, 1.905, 11.554], [0.012, 7.313, 8.904], [5.95, 8.423, 5.455], [5.747, 9.278, 8.522], [8.081, 2.239, 10.198], [2.281, 3.204, 11.98], [7.364, 8.308, 6.3], [5.902, 1.134, 12.215], [2.105, 6.207, 7.871], [10.46, 4.234, 12.284], [8.967, 1.576, 6.034], [9.513, 0.941, 13.618], [4.511, 8.769, 7.576], [5.932, 9.064, 10.106], [7.072, 8.589, 7.883], [4.584, 9.181, 5.982], [9.313, 1.415, 10.895], [2.394, 0.512, 11.948], [1.116, 0.447, 8.332], [4.53, 1.995, 12.345], [8.209, 4.13, 6.724], [3.106, 8.949, 5.304], [8.013, 6.695, 15.509], [2.158, 5.868, 12.392], [6.675, 1.616, 10.831], [6.755, 1.598, 13.522], [8.014, 2.541, 6.956], [8.266, 6.064, 8.624], [7.25, 8.808, 11.078], [0.682, 6.831, 7.499], [0.907, 7.991, 6.421], [0.018, 9.782, 11.958], [5.388, 8.525, 12.992], [1.533, 2.036, 8.317], [9.314, 0.341, 12.135], [8.243, 2.182, 8.528], [1.438, 4.909, 10.114], [2.145, 10.183, 7.339], [6.48, 2.259, 6.548], [1.468, 9.859, 11.279], [10.131, 0.107, 7.769], [10.202, 5.732, 6.843], [5.074, 6.675, 16.566], [7.892, 6.78, 6.13], [8.597, 5.654, 7.074], [3.987, 2.076, 7.357], [8.492, 9.428, 5.892], [9.39, 6.107, 10.996], [1.436, 4.554, 11.705], [3.512, 6.473, 10.19], [8.231, 3.754, 10.805], [5.31, 1.259, 6.989], [0.48, 10.253, 5.333], [3.488, 1.921, 9.974], [3.064, 2.584, 8.555], [1.28, 10.291, 9.757], [5.351, 10.093, 12.497], [2.675, 5.5, 9.19], [2.96, 7.08, 11.626], [7.805, 5.328, 14.661], [5.494, 8.395, 14.586], [7.125, 8.98, 17.154], [1.957, 9.268, 22.882], [10.478, 6.971, 16.421], [7.174, 9.384, 19.28], [3.786, 5.39, 20.987], [8.956, 9.268, 22.881], [3.697, 9.339, 19.321], [1.919, 6.855, 20.587], [3.708, 8.942, 24.695], [1.949, 8.171, 18.951], [3.708, 7.911, 20.795], [8.974, 8.042, 18.698], [1.953, 1.295, 22.681], [0.288, 4.184, 19.382], [0.26, 5.448, 21.052], [7.238, 7.922, 20.689], [5.456, 4.016, 22.881], [3.76, 4.371, 17.239], [8.957, 4.02, 22.884], [5.456, 6.77, 20.522], [7.16, 0.125, 21.02], [3.706, 1.249, 24.635], [0.205, 6.501, 24.645], [3.708, 10.381, 23.164], [8.895, 0.07, 19.153], [7.207, 6.5, 24.64], [1.958, 4.02, 22.879], [0.128, 4.304, 17.318], [0.145, 7.967, 20.675], [3.685, 0.121, 20.988], [5.456, 1.505, 20.56], [0.209, 3.69, 24.694], [7.117, 5.412, 21.032], [5.456, 7.796, 24.271], [0.206, 10.383, 23.165], [7.225, 4.11, 19.421], [7.205, 3.69, 24.696], [0.249, 0.14, 20.95], [0.206, 8.944, 24.694], [8.954, 1.296, 22.684], [3.693, 2.632, 20.85], [3.705, 4.086, 19.387], [7.261, 4.174, 17.338], [8.998, 2.828, 18.787], [8.978, 1.475, 20.564], [8.974, 6.804, 20.547], [8.956, 7.796, 24.271], [8.958, 6.547, 22.687], [3.708, 6.5, 24.643], [5.456, 2.544, 24.27], [5.454, 1.295, 22.684], [0.206, 1.25, 24.637], [1.959, 1.519, 20.548], [7.205, 8.941, 24.695], [0.089, 1.91, 16.262], [5.454, 6.543, 22.687], [8.772, 4.122, 15.231], [8.957, 2.545, 24.27], [1.956, 7.797, 24.274], [10.345, 9.65, 17.111], [7.282, 2.626, 20.783], [0.207, 5.135, 23.172], [5.458, 9.266, 22.878], [3.707, 5.134, 23.169], [7.207, 1.249, 24.641], [0.209, 9.436, 19.161], [7.207, 5.132, 23.169], [1.955, 6.547, 22.69], [1.957, 2.545, 24.266], [7.208, 10.383, 23.167], [3.706, 3.691, 24.694], [0.181, 2.666, 20.75], [5.443, 0.142, 19.047], [3.761, 9.136, 17.141], [5.407, 0.124, 15.813], [2.338, 6.624, 16.741], [9.274, 3.191, 16.792], [2.894, 1.415, 16.644], [6.444, 1.538, 15.395], [5.264, 2.828, 15.968], [6.238, 4.95, 14.93], [1.975, 5.462, 19.126], [1.444, 10.43, 14.942], [5.413, 8.569, 16.476], [10.247, 0.205, 15.312], [5.434, 2.938, 19.067], [2.014, 2.915, 18.982], [9.097, 9.155, 15.011], [1.998, 0.206, 18.959], [9.078, 8.026, 16.533], [5.541, 4.775, 16.723], [8.045, 1.502, 16.299], [4.113, 7.622, 12.592], [8.97, 5.302, 19.257], [5.54, 5.41, 18.935], [5.407, 8.138, 18.932]]}, "structure_after_r2SCAN": {"cell_angstrom": [10.5, 10.5, 30.0], "elements": "Si O O O O Si Si O O O Si O Si O O Si Si O Si Si O O O O O O O Si O O Si O O O O O O O Si O Si Si O O Si O Si O O O O Si O O O O Si O O O Si O O Si O O Si O O Si Si Si O O O O Hf O O Hf Hf O O O O O Hf O O O O O Hf O O O Hf O O O O O O Hf O O Hf Hf Hf O O O O O Hf O O Hf Hf Hf O O Hf O O Hf O O O O Hf Hf O O Hf O Hf O Hf Hf O Hf Hf O O O O O Ba Nb Ba Nb O O O O Nb Nb O O O O Nb Nb O O O O O", "tags": "1111101001001000110101010100110100111100100110101001001000011110010110111121112112111211121211222122111121221212211111122222212121221122221222221111111111111111111111111", "positions_angstrom": [[9.016, 4.75, 11.77], [6.677, 7.809, 12.201], [2.059, 8.354, 11.316], [7.906, 10.025, 11.899], [8.107, 5.209, 13.01], [1.683, 9.349, 6.027], [9.149, 6.927, 9.659], [3.358, 4.165, 8.623], [4.925, 0.256, 5.785], [8.435, 8.271, 10.133], [9.61, 0.079, 6.212], [5.833, 0.377, 8.252], [3.155, 1.887, 11.536], [0.012, 7.313, 8.904], [5.95, 8.423, 5.455], [5.747, 9.278, 8.522], [8.084, 2.212, 10.183], [2.32, 3.199, 11.979], [7.364, 8.308, 6.3], [5.922, 1.09, 12.183], [2.105, 6.207, 7.871], [10.474, 4.195, 12.246], [8.967, 1.576, 6.034], [9.533, 0.905, 13.59], [4.511, 8.769, 7.576], [5.929, 9.056, 10.102], [7.072, 8.589, 7.883], [4.584, 9.181, 5.982], [9.313, 1.384, 10.87], [2.397, 0.506, 11.94], [1.116, 0.447, 8.332], [4.558, 1.962, 12.31], [8.209, 4.13, 6.724], [3.106, 8.949, 5.304], [8.06, 6.609, 15.443], [2.148, 5.857, 12.373], [6.679, 1.578, 10.792], [6.79, 1.561, 13.472], [8.014, 2.541, 6.956], [8.266, 6.064, 8.624], [7.256, 8.792, 11.059], [0.682, 6.831, 7.499], [0.907, 7.991, 6.421], [0.021, 9.752, 11.914], [5.407, 8.482, 12.966], [1.533, 2.036, 8.317], [9.322, 0.312, 12.108], [8.243, 2.182, 8.528], [1.438, 4.894, 10.101], [2.145, 10.183, 7.339], [6.48, 2.259, 6.548], [1.478, 9.846, 11.265], [10.131, 0.107, 7.769], [10.202, 5.732, 6.843], [5.166, 6.572, 16.498], [7.892, 6.78, 6.13], [8.597, 5.654, 7.074], [3.987, 2.076, 7.357], [8.492, 9.428, 5.892], [9.411, 6.088, 10.981], [1.45, 4.531, 11.687], [3.52, 6.461, 10.185], [8.243, 3.726, 10.772], [5.31, 1.259, 6.989], [0.48, 10.253, 5.333], [3.497, 1.906, 9.959], [3.064, 2.584, 8.555], [1.305, 10.28, 9.745], [5.355, 10.055, 12.482], [2.675, 5.5, 9.19], [2.961, 7.065, 11.613], [7.857, 5.241, 14.606], [5.541, 8.314, 14.547], [7.222, 8.901, 17.059], [2.062, 9.178, 22.768], [10.53, 6.849, 16.347], [7.284, 9.293, 19.186], [3.89, 5.303, 20.877], [9.06, 9.178, 22.766], [3.785, 9.241, 19.223], [2.016, 6.756, 20.48], [3.812, 8.852, 24.581], [2.04, 8.062, 18.85], [3.81, 7.816, 20.681], [9.06, 7.949, 18.611], [2.058, 1.205, 22.566], [0.39, 4.077, 19.271], [0.361, 5.352, 20.932], [7.334, 7.827, 20.586], [5.561, 3.926, 22.767], [3.843, 4.275, 17.156], [9.062, 3.93, 22.77], [5.559, 6.676, 20.407], [7.265, 0.034, 20.904], [3.811, 1.159, 24.521], [0.31, 6.411, 24.531], [3.813, 10.291, 23.05], [8.998, -0.023, 19.045], [7.311, 6.41, 24.526], [2.062, 3.93, 22.765], [0.234, 4.187, 17.205], [0.24, 7.874, 20.576], [3.782, 0.03, 20.875], [5.558, 1.409, 20.448], [0.314, 3.6, 24.58], [7.224, 5.32, 20.919], [5.561, 7.705, 24.157], [0.31, 10.293, 23.051], [7.331, 4.011, 19.329], [7.31, 3.6, 24.582], [0.352, 0.048, 20.835], [0.31, 8.853, 24.58], [9.059, 1.206, 22.57], [3.791, 2.539, 20.747], [3.796, 3.986, 19.298], [7.37, 4.078, 17.244], [9.096, 2.73, 18.691], [9.082, 1.382, 20.454], [9.072, 6.705, 20.438], [9.06, 7.706, 24.157], [9.062, 6.457, 22.572], [3.812, 6.41, 24.529], [5.56, 2.454, 24.156], [5.559, 1.205, 22.57], [0.311, 1.16, 24.523], [2.057, 1.419, 20.44], [7.309, 8.851, 24.581], [0.174, 1.782, 16.207], [5.559, 6.453, 22.573], [8.854, 4.037, 15.137], [9.061, 2.454, 24.156], [2.06, 7.707, 24.16], [10.44, 9.538, 17.014], [7.388, 2.529, 20.685], [0.312, 5.045, 23.057], [5.562, 9.176, 22.764], [3.812, 5.043, 23.055], [7.312, 1.158, 24.527], [0.314, 9.334, 19.063], [7.312, 5.042, 23.055], [2.06, 6.457, 22.576], [2.061, 2.454, 24.152], [7.312, 10.292, 23.053], [3.811, 3.6, 24.58], [0.28, 2.575, 20.649], [5.541, 0.041, 18.944], [3.828, 9.036, 17.051], [5.501, 0.021, 15.774], [2.399, 6.487, 16.631], [9.353, 3.093, 16.699], [2.955, 1.327, 16.531], [6.525, 1.439, 15.348], [5.359, 2.727, 15.934], [6.3, 4.828, 14.863], [2.078, 5.36, 19.023], [1.501, 10.317, 14.795], [5.493, 8.468, 16.437], [10.325, 0.104, 15.231], [5.539, 2.844, 18.975], [2.113, 2.812, 18.885], [9.188, 9.047, 14.915], [2.098, 0.101, 18.855], [9.156, 7.929, 16.452], [5.627, 4.675, 16.663], [8.138, 1.41, 16.234], [4.125, 7.592, 12.566], [9.075, 5.208, 19.144], [5.644, 5.313, 18.83], [5.507, 8.039, 18.813]]}, "run_times": ["melt and quench of 2 cells with the learned potential PET-MAD, 64 runs (169 atoms): 2,236 to 5,344 s each on 4 vCPUs (AMD EPYC, Intel Xeon).", "r²SCAN relaxation, 127 runs (169 atoms): 127 to 1,087 s each on 16 vCPUs (AMD EPYC, Intel Xeon).", "HSE06 single point, 4 runs (169 atoms): 777 to 958 s each on 16 vCPUs (Intel Xeon)."]}